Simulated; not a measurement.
{"formula": "SrLa2AlO", "space_group": "P4/mmm", "property": "electric field gradients and quadrupole couplings", "method": {"name": "r²SCAN+rVV10", "program": "dft", "known_error": "In our tests on 74 crystals, 83 quadrupole couplings of various elements lay typically 10% from the measured ones, and within 25% four times in five, though small ones can be far off."}, "notes": ["The gradients are for atoms at rest. Vzz is the tensor's principal value of largest size. A coupling is the size of eQVzz/h, for the isotope's tabulated quadrupole moment Q (Stone, IAEA, INDC(NDS)-0833, 2021)."], "caution": "Some of these results are doubtful; see the notes after them.", "structure": {"cell": {"a": 5.045, "c": 5.056}, "sites": [["Sr", "1a", 0, 0, 0], ["La", "2e", 0, 0.5, 0.5], ["Al", "1c", 0.5, 0.5, 0], ["O", "1b", 0, 0, 0.5]], "relaxed_in": "r²SCAN+rVV10", "starting_structure": "a calculated one from the Alexandria database"}, "values": {"sites": {"Sr": {"Vzz_1e21_V_per_m2": -4.14, "asymmetry": 0.0, "isotope": "87Sr", "quadrupole_coupling_size_MHz": 30.5, "highest_NQR_line_MHz": 5.09}, "La": {"Vzz_1e21_V_per_m2": -11.1, "asymmetry": 0.21, "isotope": "139La", "quadrupole_coupling_size_MHz": 55.1, "highest_NQR_line_MHz": 11.8}, "Al": {"Vzz_1e21_V_per_m2": 0.13, "asymmetry": 0.0, "Vzz_axis": "along c", "isotope": "27Al", "quadrupole_coupling_size_MHz": 0.464, "highest_NQR_line_MHz": 0.139}, "O": {"Vzz_1e21_V_per_m2": 0.53, "asymmetry": 0.0, "isotope": "17O", "quadrupole_coupling_size_MHz": 0.329, "highest_NQR_line_MHz": 0.099}}}, "ground_state": {"method": "r²SCAN+rVV10", "program": "dft", "energy_above_hull_meV_per_atom": 42, "magnetic_order": "none"}, "notes_on_the_results": {"notes": ["By Löwdin's projections, Al's p orbital along the axis of Vzz holds 0.77 electrons, and the two across it 0.82 each on average. These counts move charge from anions to cations, so they compare only between sites with like neighbours, and to about 0.03 electron. In our tests an imbalance of under 0.2 electron followed the gradient poorly.", "At Sr, La and O, a coarser mesh of k-points may change the gradient by up to a quarter, or by 0.04 × 10²¹ V/m² where it is small."]}, "run_times": {"this_property": ["r²SCAN+rVV10 single point with electric field gradients (5 atoms, 3,136 k-points): 15 s on 16 vCPUs (Intel Xeon).", "r²SCAN+rVV10 single point with electric field gradients (5 atoms, 1,458 k-points): 17 s on 4 vCPUs (AMD EPYC).", "r²SCAN+rVV10 single point (5 atoms, 686 k-points): 13 s on 4 vCPUs (Intel Xeon).", "Together these used 6.0 vCPU-minutes."]}}